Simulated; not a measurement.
{"formula": "Cu2BeSiS4", "space_group": "I-42m", "property": "point defect", "of": {"defect": "S vacancy"}, "method": {"name": "DD-RSH-CAM supercell at one k-point, with the atoms held where r²SCAN left them after a search in PBEsol, and corrected for its size", "program": "VASP 6.6.1, with our DFT code for the band gap and the permittivities, and pydefect 0.10.1 for the correction", "known_error": "Seven anion vacancies' levels were 0.2 eV from measured ones on average."}, "notes": ["Charges from +2 to −2 were calculated, in a supercell of 48 atoms whose images lie 9.5 Å apart. There, at one mean-value k-point, away from Γ, VASP relaxed 14 defect structures with PBEsol, and then, with r²SCAN, the best at each charge that the defect held. A relaxation stops, often at its first step in the second functional, once it is predicted to gain under 4 meV more in the first or 8 meV in the second, and that gain is counted. One that runs out of steps may have up to 50 meV left. The size correction (after Kumagai and Oba) uses a static permittivity of 8.3 to 8.8 by axis.", "Only the nearest neighbours are listed, so longer bonds may be left out.", "The remaining notes are on the crystal's structure and ground state.", "r²SCAN puts Cu's and Ag's filled d levels too high, so such a compound's gap is typically 0.6 to 1.1 eV too narrow, and can close."], "caution": "Some of these results are doubtful; see the notes after them.", "values": {"host_band_gap_eV": 3.29, "stable_charges": [2, 0, -1, -2], "transition_levels": [{"charges": "+2/0", "above_valence_band_eV": 0.22, "below_conduction_band_eV": 3.07}, {"charges": "0/-1", "above_valence_band_eV": 2.33, "below_conduction_band_eV": 0.96}, {"charges": "-1/-2", "above_valence_band_eV": 2.51, "below_conduction_band_eV": 0.77}]}, "structure": {"cell": {"a": 5.005, "c": 10.596}, "sites": [["Cu", "4d", 0, 0.5, 0.25], ["Be", "2a", 0, 0, 0], ["Si", "2b", 0, 0, 0.5], ["S", "8i", 0.2493, 0.2493, 0.1158]], "relaxed_in": "r²SCAN", "starting_structure": "a calculated one, made by putting other elements into a structure from the Materials Project or the Crystallography Open Database and relaxing it with the learned potential PET-OMat"}, "ground_state": {"method": "r²SCAN", "program": "our DFT code", "energy_above_hull_meV_per_atom": 35, "magnetic_order": "none"}, "notes_on_the_results": {"notes": ["VASP then ran DD-RSH-CAM on five of the defect's structures and on the perfect cell, with the atoms held. Those are the states that were stable in r²SCAN or might become so, and the hybrid hasn't tested any other charge. The valence-band top is the perfect cell's highest level, moved by r²SCAN's step from its k-point to the true top, and the gap of 3.3 eV is DD-RSH-CAM's by our DFT code. DD-RSH-CAM's share of exact exchange falls from 100% at short range to 15% at long range, which is the inverse of the crystal's electronic permittivity, and is half way between at 0.4 Å. In our tests DD-RSH-CAM gives Cu₂O its measured gap, but makes those of CuCl, CuBr and CuI 0.5 to 0.8 eV too wide.", "As the Fermi level rises through the gap, the defect's charge goes from +2 to 0, then −1, then −2. (+2/0) lies 0.22 eV above the valence-band top and 3.07 eV below the conduction-band bottom. It takes more than one electron at once (negative U), and there the charge +1 lies 0.64 eV higher. (0/−1) lies 2.33 eV above the valence-band top and 0.96 eV below the conduction-band bottom. (−1/−2) lies 2.51 eV above the valence-band top and 0.77 eV below the conduction-band bottom.", "Counting from the valence-band top, the study from r²SCAN's energies, in HSE06's gap of 2.7 eV, has (+2/0) at 0.07 eV; (0/−1) at 1.76 eV; (−1/−2) at 2.08 eV. That puts (+2/0) 2.64 eV, (0/−1) 0.95 eV and (−1/−2) 0.63 eV below HSE06's conduction-band bottom.", "At a charge of +2, one Si atom nearby moves 1.0 Å away from the site, and then has 3 S at 2.11 Å. At a charge of 0, its nearest Be (at first 2.15 Å away) moves about 0.6 Å outwards, its nearest Si (at first 2.16 Å away) moves about 0.35 Å inwards, and its 2 nearest Cu (at first 2.27 Å away) move about 0.65 Å inwards. At a charge of −1, with one unpaired electron and 69% of the atoms' spin on one Be, two Cu and one Si, one Cu atom nearby moves 1.4 Å towards the site, and then has 1 Cu at 2.27 Å, 1 S at 2.28 Å, 1 Si at 2.43 Å and 1 Be at 2.47 Å, while one other Cu atom moves 1.3 Å towards the site. At a charge of −2, one Cu atom nearby moves 1.5 Å towards the site, and then has 1 Cu at 2.23 Å, 1 S at 2.25 Å, 1 Be at 2.33 Å and 1 Si at 2.41 Å, while one other Cu atom moves 1.5 Å towards the site.", "At a charge of 0, DD-RSH-CAM leaves a force of 0.9 eV/Å, net of any in the perfect cell, on an atom, so that state might gain up to some tenths of an eV by relaxing.", "That near the valence-band top, and at so high a charge, (+2/0) may not lie in the gap at all, given the error of the correction for the cell's size.", "The charge −1 is stable by only 0.09 eV, which is within this method's error, so it may not be stable at all.", "The remaining notes are on the crystal's structure and ground state.", "The crystal lies 35 meV per atom above another structure of this formula, one from our own calculations in space group I-4."]}, "run_times": {"this_property": ["Our DFT code, r²SCAN DFPT permittivity and Born charges with their ground state (8 atoms, 128 k-points, further k-points of its own for the field's response): 28 s on 4 vCPUs (AMD EPYC).", "Our DFT code, RPA@r²SCAN dielectric matrix at one q-point with its ground state (8 atoms, 9 k-points, 1,191 empty bands, 150 eV screening cutoff): 43 s on 16 vCPUs (Intel Xeon).", "Our DFT code, DD-RSH-CAM single point (8 atoms, 75 k-points): 33 s on 16 vCPUs (Intel Xeon).", "Our DFT code, DD-RSH-CAM's screened stand-in single point with band energies (8 atoms, 75 k-points, bands at 4 k-points): 59 s on 16 vCPUs (Intel Xeon).", "Our DFT code, r²SCAN single point (8 atoms, 75 k-points): 7 s on 4 vCPUs (AMD EPYC).", "Our DFT code, HSE06 single point with band energies (8 atoms, 75 k-points, bands at 4 k-points): 46 s on 16 vCPUs (AMD EPYC).", "Our DFT code, r²SCAN single point with band energies (8 atoms, 147 k-points, bands at 4 k-points): 11 s on 4 vCPUs (AMD EPYC).", "Our DFT code, r²SCAN DFPT Γ-point phonons, permittivity and Born charges with their ground state (8 atoms, 128 k-points, further k-points of its own for the field's response): 20 s on 16 vCPUs (AMD EPYC).", "pydefect, finite-size charge corrections, 18 runs: 1 to 3 s each on 4 vCPUs, summing to 37 s.", "Its runs, timed or not, include those on the perfect crystal, and the semilocal search for the defect's structures."]}}